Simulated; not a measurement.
{"formula": "La6P2Te3S", "space_group": "C2/m", "property": "Bader charges", "method": {"name": "r²SCAN+rVV10, with Bader's analysis of the density", "program": "our DFT code", "known_error": "In our tests on over 100 crystals, our DFT code's and VASP's mean charges of an element differed by 0.01 e in the median, and by about 0.3 e at most, in perchlorates, where our DFT code's match a calculation with all the electrons."}, "notes": ["A Bader charge is not an oxidation state: in a salt it's usually smaller, and in an alloy it also counts how the atoms share the space.", "Our own script averages the atoms' charges, and gives any maximum of the density on a bond between two like atoms of a non-metal or metalloid to those atoms.", "Electrons between the atoms, as in an electride, count as an atom's unless the density has a maximum there.", "The values leave out spin–orbit coupling."], "values": {"mean_charges_e": {"La": 1.57, "P": -1.91, "Te": -1.34, "S": -1.59}, "mean_basin_volumes_Å3": {"La": 23.6, "P": 32.6, "Te": 41.6, "S": 29.6}}, "structure": {"cell": {"a": 19.37, "b": 4.34, "c": 8.921, "beta": 105.58}, "sites": [["La", "4i", 0.1597, 0, 0.6036], ["La", "4i", 0.1744, 0, 0.0643], ["La", "4i", 0.4916, 0, 0.268], ["P", "4i", 0.3337, 0, 0.1677], ["Te", "2a", 0, 0, 0], ["Te", "4i", 0.3336, 0, 0.6662], ["S", "2c", 0, 0, 0.5]], "relaxed_in": "r²SCAN+rVV10", "starting_structure": "a calculated one from the Alexandria database"}, "ground_state": {"method": "r²SCAN+rVV10", "program": "our DFT code", "energy_above_hull_meV_per_atom": 1, "magnetic_order": "none"}, "run_times": {"this_property": ["Our DFT code, r²SCAN+rVV10 single point with Bader charges (12 atoms, 288 k-points): 27 s on 16 vCPUs (AMD EPYC)."]}}